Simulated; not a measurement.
{"formula": "Gd2O3", "space_group": "C2/m", "property": "electric field gradients and quadrupole couplings", "method": {"name": "r²SCAN", "program": "dft", "known_error": "In our tests on 74 crystals, none a known magnet or with a U, 83 quadrupole couplings lay typically 10% from the measured ones, but small ones can be far off, and in four salts with nearly degenerate d orbitals Fe's Mössbauer splittings were mostly 1.6 to 3 times too large."}, "notes": ["The gradients are for atoms at rest. Vzz is the tensor's principal value of largest size. A coupling is the size of eQVzz/h, for the isotope's tabulated quadrupole moment Q (Stone, IAEA, INDC(NDS)-0833, 2021). A site's number counts its element's sites in the structure's order.", "Spin–orbit coupling is left out, which can move the gradients at and beside Gd. In our tests it moved some heavy elements' by next to nothing, and Bi's in Bi₂Se₃ by over half.", "The gradient at Gd1, Gd2 and Gd3 is less sure than the known error says: in our tests on three metals, Gd's was 0.4 to 1.6 times the measured one.", "The gradients are those of the magnetic state, whose order, uneven filling of the orbitals or slight distortion can give a site a gradient or an asymmetry that the structure's symmetry forbids. Where it makes a site's atoms differ, the largest is given. An NQR line leaves out the hyperfine field of that order, which would split it.", "The remaining notes are on the crystal's structure and ground state.", "A real form can lie above another if it is made at high pressure or temperature. DFT can also misrank two forms, as r²SCAN puts rutile above anatase, and hcp Co above bcc.", "The gap in r²SCAN is typically 20 to 30% too narrow, by our tests.", "r²SCAN can choose the wrong magnetic order, or give one to a crystal that really has none."], "caution": "Some of these results are doubtful; see the notes after them.", "structure": {"cell": {"a": 14.129, "b": 3.563, "c": 8.756, "beta": 100.1}, "sites": [["Gd", "4i", 0.1349, 0, 0.4883], ["Gd", "4i", 0.1905, 0, 0.1376], ["Gd", "4i", 0.4669, 0, 0.187], ["O", "2a", 0, 0, 0], ["O", "4i", 0.0281, 0, 0.6565], ["O", "4i", 0.2952, 0, 0.3756], ["O", "4i", 0.3249, 0, 0.029], ["O", "4i", 0.3719, 0, 0.7166]], "relaxed_in": "r²SCAN", "starting_structure": "a calculated one from the Materials Project"}, "values": {"sites": {"Gd1": {"Vzz_1e21_V_per_m2": 3.15, "asymmetry": 0.32, "isotope": "155Gd", "quadrupole_coupling_size_MHz": 96.8, "highest_NQR_line_MHz": 49.2}, "Gd2": {"Vzz_1e21_V_per_m2": 13.5, "asymmetry": 0.65, "isotope": "155Gd", "quadrupole_coupling_size_MHz": 413, "highest_NQR_line_MHz": 220}, "Gd3": {"Vzz_1e21_V_per_m2": 24.5, "asymmetry": 0.75, "isotope": "155Gd", "quadrupole_coupling_size_MHz": 751, "highest_NQR_line_MHz": 409}, "O1": {"Vzz_1e21_V_per_m2": -1.47, "asymmetry": 0.37, "Vzz_axis": "at 46° to its shortest bond (to Gd)", "isotope": "17O", "quadrupole_coupling_size_MHz": 0.91, "highest_NQR_line_MHz": 0.266}, "O2": {"Vzz_1e21_V_per_m2": 0.73, "asymmetry": 0.93, "Vzz_axis": "towards a neighbouring Gd", "isotope": "17O", "quadrupole_coupling_size_MHz": 0.451, "highest_NQR_line_MHz": 0.121}, "O3": {"Vzz_1e21_V_per_m2": 1.82, "asymmetry": 0.81, "Vzz_axis": "at 88° to its shortest bond (to Gd)", "isotope": "17O", "quadrupole_coupling_size_MHz": 1.12, "highest_NQR_line_MHz": 0.307}, "O4": {"Vzz_1e21_V_per_m2": -1.1, "asymmetry": 0.16, "Vzz_axis": "at 20° to its shortest bond (to Gd)", "isotope": "17O", "quadrupole_coupling_size_MHz": 0.681, "highest_NQR_line_MHz": 0.203}, "O5": {"Vzz_1e21_V_per_m2": -2.74, "asymmetry": 0.44, "Vzz_axis": "towards a neighbouring Gd", "isotope": "17O", "quadrupole_coupling_size_MHz": 1.69, "highest_NQR_line_MHz": 0.491}}}, "ground_state": {"method": "r²SCAN", "program": "dft", "energy_above_hull_meV_per_atom": 21, "magnetic_order": "antiferromagnetic"}, "notes_on_the_results": {"notes": ["By Löwdin's projections, O1's p orbital along the axis of Vzz holds 1.69 electrons, and the two across it 1.66 each on average; O3's p orbital along the axis of Vzz holds 1.65 electrons, and the two across it 1.66 each on average; O5's p orbital along the axis of Vzz holds 1.70 electrons, and the two across it 1.65 each on average. These counts move charge from anions to cations, so they compare only between sites with like neighbours, and to about 0.03 electron. So small an imbalance says little about the gradient.", "Where the asymmetry is near 1, Vzz's sign and axis say little.", "The remaining notes are on the crystal's structure and ground state.", "The crystal lies 21 meV per atom above another structure of this formula, a measured one (COD 4004084) in space group Ia-3."]}, "run_times": {"this_property": ["r²SCAN single point with electric field gradients (30 atoms, 120 k-points, spin-polarised): 1.8 min on 16 vCPUs (Intel Xeon).", "r²SCAN single point (30 atoms, 120 k-points, spin-polarised): 2.9 min on 16 vCPUs (AMD EPYC).", "Together these used 75 vCPU-minutes."]}}